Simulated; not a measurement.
{"formula": "BaV6O11", "space_group": "P6_3/mmc", "property": "the elastic constants, and the bulk, shear and Young's moduli", "method": {"name": "small strains, starting from the crystal as relaxed in LDA", "program": "our DFT code", "run_in": "LDA", "as_run": ["Our DFT code strained the relaxed crystal, in LDA."], "in_general": "The cell is strained slightly along each independent direction, its atoms are relaxed, and the elastic constants are read from the stresses, in the ground state's own method and magnetic order. The moduli are Hill's means for a dense polycrystal at 0 K. They say how a perfect crystal gives at first, and nothing of when it yields or breaks. Our DFT code, VASP or ABINIT gives the forces and stresses, and our own scripts fit the constants to them. Outside our DFT code they also relax the atoms, and they correct VASP's stress for its cutoff.", "caveats": ["The ground state's runs didn't search the filling of the open d or f shell, so a state of lower energy, perhaps with a gap, may have been missed."]}, "notes": ["Our DFT code strained the relaxed crystal, in LDA."], "caution": "Some of these results are doubtful; see the notes after them.", "structure": {"cell": {"a": 5.637, "c": 13.065}, "sites": [["Ba", "2c", "1/3", "2/3", 0.25], ["V", "2d", "1/3", "2/3", 0.75], ["V", "4e", 0, 0, 0.1483], ["V", "6g", 0.5, 0, 0], ["O", "4f", "1/3", "2/3", 0.5937], ["O", "6h", 0.8497, 0.6994, 0.25], ["O", "12k", 0.1689, 0.3378, 0.0804]], "relaxed_in": "LDA", "starting_structure": "a calculated one from the Materials Project"}, "values": {"bulk_modulus_in_GPa": 231, "shear_modulus_in_GPa": 107, "Young's_modulus_in_GPa": 277}, "notes_on_the_results": {"notes": ["Elastic constants in GPa (atoms relaxed under strains of about 2%, x along a and y in the plane of a and b): C₁₁ = 392, C₁₂ = 179, C₁₃ = 156, C₃₃ = 325, C₄₄ = 111.", "A polycrystal, by Hill's mean: bulk modulus 231 GPa, shear modulus 107 GPa, Young's modulus 277 GPa, Poisson's ratio 0.30.", "The constants are rough, as the moments change abruptly under strain."], "on_the_method": {"caveats": ["The constants are rough, as the moments change abruptly under strain."]}}, "run_times": {"this_calculation": ["Our DFT code, LDA relaxation in a fixed cell for the elastic constants, 4 runs (36 atoms, 864 k-points, spin-polarised): from 2.6 min (4 steps) to 66 min (7 steps) on 16 vCPUs, summing to 80 min.", "Our DFT code, LDA relaxation in a fixed cell for the elastic constants (36 atoms, 864 k-points, spin-polarised, 7 steps): 25 min on 32 vCPUs (AMD EPYC).", "Together these used 35 vCPU-hours."]}}